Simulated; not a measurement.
{"formula": "Nb2Co2GaSb", "space_group": "I-42d", "property": "infrared spectrum", "method": {"name": "r²SCAN, from the harmonic vibrations at Γ and the Born charges", "program": "dft", "known_error": "In our tests of r²SCAN on 200 measured infrared and Raman lines of 41 crystals, half of the frequencies were within 1.6% and nine in ten within 7%, soft ones worst, but no intensity was compared with a measurement."}, "notes": ["By symmetry, the optical modes are 2A1 + 4B1, seen in Raman spectra alone; 4B2 + 10E, seen in both Raman and infrared spectra; and 3A2, seen in neither.", "Only a few kinds of bond are examined in naming a mode's motion, so it may also stretch others.", "The lines are at their harmonic, transverse frequencies. Stability away from Γ wasn't calculated. Intensities are areas, averaged over directions and for a mole of the formula as it's written. A relative one has the largest as 100, and is null where symmetry forbids the line. Brackets give the direction of the field that is absorbed. Only the main shares of the kinetic energy are given.", "The values leave out spin–orbit coupling.", "The remaining notes are on the crystal's structure and ground state.", "r²SCAN puts the magnetic metals Cr, Fe and Co too low in energy beside many of their compounds, so one that has been made can seem unstable, most of all where that element is among its competing phases.", "In an intermetallic compound, boride, carbide or silicide of a transition metal, the gap in r²SCAN can be too wide as well as too narrow."], "caution": "The crystal's structure or ground state is in some doubt; see the notes after the results.", "values": {"infrared_active_lines": 14, "strongest_line_cm-1": 262, "its_intensity_km_per_mol": 1893, "total_intensity_km_per_mol": 4775, "highest_polar_longitudinal_frequency_cm-1": 329, "lines": [{"frequency_cm-1": 114, "symmetry": "B1", "relative_intensity": null, "raman_active": true, "kinetic_energy": "Sb 44%, Nb 40%"}, {"frequency_cm-1": 115, "symmetry": "E (⊥ c)", "relative_intensity": 0, "raman_active": true, "kinetic_energy": "Sb 48%, Nb 37%"}, {"frequency_cm-1": 120, "symmetry": "E (⊥ c)", "relative_intensity": 0, "raman_active": true, "kinetic_energy": "Nb 38%, Sb 34%, Ga 23%"}, {"frequency_cm-1": 131, "symmetry": "E (⊥ c)", "relative_intensity": 0, "raman_active": true, "kinetic_energy": "Ga 46%, Nb 39%"}, {"frequency_cm-1": 172, "symmetry": "B2 (∥ c)", "relative_intensity": 0, "raman_active": true, "kinetic_energy": "Sb 58%, Ga 24%"}, {"frequency_cm-1": 180, "symmetry": "B1", "relative_intensity": null, "raman_active": true, "kinetic_energy": "Ga 53%, Sb 33%"}, {"frequency_cm-1": 196, "symmetry": "E (⊥ c)", "relative_intensity": 3, "raman_active": true, "kinetic_energy": "Co 57%, Nb 31%"}, {"frequency_cm-1": 200, "symmetry": "A2", "relative_intensity": null, "raman_active": false, "kinetic_energy": "Nb 95%"}, {"frequency_cm-1": 203, "symmetry": "A1", "relative_intensity": null, "raman_active": true, "kinetic_energy": "Nb 98%"}, {"frequency_cm-1": 210, "symmetry": "E (⊥ c)", "relative_intensity": 1, "raman_active": true, "kinetic_energy": "Ga 42%, Nb 40%"}, {"frequency_cm-1": 216, "symmetry": "E (⊥ c)", "relative_intensity": 0, "raman_active": true, "kinetic_energy": "Co 50%, Nb 35%"}, {"frequency_cm-1": 224, "symmetry": "B2 (∥ c)", "relative_intensity": 0, "raman_active": true, "kinetic_energy": "Ga 54%, Nb 37%"}, {"frequency_cm-1": 238, "symmetry": "E (⊥ c)", "relative_intensity": 5, "raman_active": true, "kinetic_energy": "Co 36%, Ga 35%, Nb 28%"}, {"frequency_cm-1": 241, "symmetry": "A2", "relative_intensity": null, "raman_active": false, "kinetic_energy": "Co 96%"}, {"frequency_cm-1": 243, "symmetry": "A1", "relative_intensity": null, "raman_active": true, "kinetic_energy": "Co 98%"}, {"frequency_cm-1": 253, "symmetry": "B2 (∥ c)", "relative_intensity": 57, "raman_active": true, "kinetic_energy": "Co 78%"}, {"frequency_cm-1": 260, "symmetry": "B1", "relative_intensity": null, "raman_active": true, "kinetic_energy": "Nb 52%, Ga 25%, Sb 20%"}, {"frequency_cm-1": 262, "symmetry": "E (⊥ c)", "relative_intensity": 100, "raman_active": true, "kinetic_energy": "Co 56%, Nb 23%, Sb 21%", "motion": "stretches Co–Sb"}, {"frequency_cm-1": 265, "symmetry": "E (⊥ c)", "relative_intensity": 31, "raman_active": true, "kinetic_energy": "Nb 59%, Sb 19%"}, {"frequency_cm-1": 277, "symmetry": "E (⊥ c)", "relative_intensity": 29, "raman_active": true, "kinetic_energy": "Co 39%, Nb 31%, Sb 30%", "motion": "stretches Co–Sb"}, {"frequency_cm-1": 277, "symmetry": "B1", "relative_intensity": null, "raman_active": true, "kinetic_energy": "Co 86%", "motion": "stretches Co–Sb"}, {"frequency_cm-1": 285, "symmetry": "B2 (∥ c)", "relative_intensity": 24, "raman_active": true, "kinetic_energy": "Co 86%", "motion": "stretches Co–Sb"}, {"frequency_cm-1": 296, "symmetry": "A2", "relative_intensity": null, "raman_active": false, "kinetic_energy": "Co 99%", "motion": "stretches Co–Sb"}]}, "structure": {"cell": {"a": 5.817, "c": 11.602}, "sites": [["Nb", "8c", 0, 0, 0.2428], ["Co", "8d", 0.2483, 0.25, 0.125], ["Ga", "4a", 0, 0, 0], ["Sb", "4b", 0, 0, 0.5]], "relaxed_in": "r²SCAN", "starting_structure": "a calculated one from the Open Quantum Materials Database"}, "ground_state": {"method": "r²SCAN", "program": "dft", "energy_above_hull_meV_per_atom": 15, "magnetic_order": "none"}, "notes_on_the_results": {"notes": ["The Born charges, as means over directions and each element's atoms, are 4.27 for Nb, −5.89 for Co, 1.26 for Ga and 1.98 for Sb.", "The remaining notes are on the crystal's structure and ground state.", "The crystal lies 15 meV per atom above another structure of this formula, one from our own calculations in space group R3m."]}, "run_times": {"this_property": ["r²SCAN DFPT Γ-point phonons, permittivity and Born charges with their ground state (12 atoms, 147 k-points, further k-points of its own for the field's response): 2.4 min on 16 vCPUs (Intel Xeon)."]}}